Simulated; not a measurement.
{"formula": "Dy", "space_group": "P6_3/mmc", "property": "the elastic constants, and the bulk, shear and Young's moduli", "method": {"name": "small strains, starting from the crystal as relaxed in LDA", "program": "our DFT code", "run_in": "LDA", "as_run": ["Our DFT code strained the relaxed crystal, in LDA."], "in_general": "The cell is strained slightly along each independent direction, its atoms are relaxed, and the elastic constants are read from the stresses, in the ground state's own method and magnetic order. The moduli are Hill's means for a dense polycrystal at 0 K. They say how a perfect crystal gives at first, and nothing of when it yields or breaks. Our DFT code, VASP or ABINIT gives the forces and stresses, and our own scripts fit the constants to them. Outside our DFT code they also relax the atoms, and they correct VASP's stress for its cutoff.", "caveats": ["Our PAW files hold the 4f electrons of Dy in the core, as those of a trivalent ion, so its 4f moments and levels are left out unless a method treats that shell by name."]}, "notes": ["Our DFT code strained the relaxed crystal, in LDA."], "values": {"bulk_modulus_in_GPa": 47, "shear_modulus_in_GPa": 26, "Young's_modulus_in_GPa": 66}, "structure": {"cell": {"a": 3.465, "c": 5.455}, "sites": [["Dy", "2c", "1/3", "2/3", 0.25]], "relaxed_in": "LDA", "starting_structure": "a measured one from the Crystallography Open Database"}, "notes_on_the_results": {"notes": ["Elastic constants in GPa (atoms relaxed under strains of about 2%, x along a and y in the plane of a and b): C₁₁ = 81.2, C₁₂ = 24.5, C₁₃ = 29.9, C₃₃ = 92.3, C₄₄ = 23.0.", "A polycrystal, by Hill's mean: bulk modulus 46.9 GPa, shear modulus 26.1 GPa, Young's modulus 66.0 GPa, Poisson's ratio 0.27."]}, "run_times": {"this_calculation": ["Our DFT code, LDA relaxation in a fixed cell for the elastic constants, 2 runs (2 atoms, 8,640 k-points, 1 step): 6 s each on 4 vCPUs (Intel Xeon).", "Our DFT code, LDA relaxation in a fixed cell for the elastic constants, 2 runs (2 atoms, 8,640 k-points): 12 s (3 steps) and 28 s (4 steps) on 16 vCPUs.", "Together these used 11 vCPU-minutes."]}}